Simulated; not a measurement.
{"formula": "BaMnPoO6", "space_group": "P312", "property": "relaxed structure and formation energy", "method": {"name": "r²SCAN", "program": "our DFT code", "known_error": "On oxides and halides in our tests, it missed measured formation enthalpies by 0.07 eV per atom and volumes by 1% on average."}, "notes": ["DFT took every step of the relaxation. No distortion of lower symmetry was looked for, except any that an order of spins or orbitals brings, so the crystal may be unstable against one.", "The values with spin–orbit coupling rest on a further run, with no atom moved and the spins started along c. All the others leave it out. In our tests on six compounds, our DFT code and VASP differed by 0.01 eV per atom on average in the coupling's effect on the formation energy.", "The hull is built from a list of measured and predicted phases of these elements, in the same method. Most of those were relaxed by a learned potential and then loosely by DFT, which in a few left the potential's cell as it was.", "In our tests the cohesive energies of 22 transition metals missed by 0.4 eV per atom on average, and a compound carries its elements' errors in proportion.", "Without spin–orbit coupling, which lowers free atoms of Tl, Pb, Bi and Po, the cohesive energy is too high.", "The density takes Po's mass number as 209.", "Our list of phases has no other structure of this formula, so none was compared.", "Nearly all the compounds of Po from which the hull is built are copies of like elements' compounds, so a missing competing phase is likelier than usual.", "Polonium has no stable isotope, so this crystal is radioactive.", "Its gap is called direct or indirect in the zone of the magnetic cell, which is twice as large as the crystal's primitive cell and folds its bands.", "r²SCAN can choose the wrong magnetic order, or give one to a crystal that really has none."], "caution": "Some of these results are doubtful; see the notes after them.", "structure": {"cell": {"a": 5.254, "c": 5.813}, "sites": [["Ba", "1a", 0, 0, 0], ["Mn", "1d", "1/3", "2/3", 0.5], ["Po", "1f", "2/3", "1/3", 0.5], ["O", "6l", 0.0211, 0.3944, 0.6916]], "relaxed_in": "r²SCAN", "before_relaxation": {"source": "a guess, made by putting other elements into another crystal's structure, with its cell estimated from like compounds, by learned potentials and a fit to DFT's volumes", "space_group": "P312", "cell": {"a": 5.305, "c": 5.684}, "sites": [["Ba", "1a", 0, 0, 0], ["Mn", "1d", "1/3", "2/3", 0.5], ["Po", "1f", "2/3", "1/3", 0.5], ["O", "6l", 0.0034, 0.3866, 0.6854]]}}, "values": {"formation_energy_eV_per_atom": -1.788, "energy_above_hull_meV_per_atom": 47, "cohesive_energy_eV_per_atom": 4.51, "band_gap_eV": 1.7, "gap_is_direct": false, "least_direct_gap_eV": 1.82, "density_g_per_cm3": 5.94, "volume_Å3_per_atom": 15.44, "magnetic_order": "antiferromagnetic", "kind_of_order_is_decided_in_this_method": true, "net_moment_μB_per_formula_unit": 0.0, "formation_energy_with_spin_orbit_eV_per_atom": -1.71, "band_gap_with_spin_orbit_eV": 1.72, "dimensions_of_bonding": 3, "is_polar": false, "nearest_neighbours_Å": {"Mn–O": 1.91, "Po–O": 2.05, "Ba–O": 2.7}, "neighbours": {"Ba": "6 O at 2.70 Å [BaO₆ octahedron, angles 81 to 102°]", "Mn": "6 O at 1.91 Å [MnO₆ octahedron, angles 84 to 99°]", "Po": "6 O at 2.05 Å [PoO₆ octahedron, angles 76 to 99°]", "O": "1 Mn at 1.91 Å, 1 Po at 2.05 Å (Mn–O–Po 100°) and 1 Ba at 2.70 Å"}, "shortest_distances_of_other_pairs_Å": {"Mn–Po": 3.03}, "lowest_mixture_of_other_formulas": [{"formula": "BaMnO4", "space_group": "Pnma", "share_of_atoms": 0.667, "formation_energy_eV_per_atom": -2.207, "structure_is_from": "the Materials Project"}, {"formula": "PoO2", "space_group": "Pbca", "share_of_atoms": 0.333, "formation_energy_eV_per_atom": -1.09, "structure_is_by_analogy": true}], "energy_above_that_mixture_meV_per_atom": 47}, "notes_on_the_results": {"notes": ["Through its 6 O, Ba shares corners with 6 Mn and 6 Po. Through its 6 O, Mn shares edges with 3 Po, and corners with 6 Ba. Through its 6 O, Po shares edges with 3 Mn, and corners with 6 Ba.", "The formation energy is relative to bcc Ba, antiferromagnetic δ-Mn (lower in r²SCAN than its usual form), simple cubic Po and O₂ molecules.", "The PoO₂ in the mixture lies 73 meV per atom below a measured form, which is in space group Fm-3m (COD 1534201).", "The relaxed crystal is itself among the listed phases, one built by analogy with a form of BaMnTeO₆.", "A non-collinear magnetic order, of which none was calculated, is likely to be lower.", "Without a U, the gap in r²SCAN of a compound with moments on an open d shell can be several times too narrow."]}, "run_times": {"relaxation_and_ground_state": ["Our DFT code, r²SCAN single point, 8 runs: from 6 s (9 atoms, 4×4×4 k-mesh, light settings) to 84 s (9 atoms, 384 k-points, spin-polarised) on 4 vCPUs (Intel Xeon), summing to 4.5 min.", "Our DFT code, r²SCAN single point (18 atoms, 192 k-points, spin-polarised): 1.7 min on 16 vCPUs (Intel Xeon).", "Our DFT code, r²SCAN relaxation (9 atoms, 81 k-points, spin-polarised, 8 steps): 2.2 min on 4 vCPUs (Intel Xeon).", "Our DFT code, r²SCAN single point with band energies, 2 runs (18 atoms, 192 k-points, spin-polarised): 26 s (bands at 22 k-points) and 75 s (bands at 79 k-points) on 16 vCPUs.", "Our DFT code, r²SCAN single point with band energies (18 atoms, 24 k-points, bands at 13 k-points, spin-polarised): 74 s on 4 vCPUs (Intel Xeon).", "Our DFT code, r²SCAN+SOC single point with band energies (18 atoms, 24 k-points, bands at 13 k-points): 1.8 min on 16 vCPUs (Intel Xeon).", "Together these used 1.9 vCPU-hours."]}}